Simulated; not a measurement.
{"formula": "Ba2ZnSc(BO3)3", "space_group": "P-1", "property": "Seebeck coefficient against doping and temperature", "of": {"carriers": "electrons"}, "method": {"name": "Boltzmann equation at a constant relaxation time, on r²SCAN's bands with spin–orbit coupling", "program": "The DFT code and BoltzTraP2 26.3.1", "known_error": "In our only tests with gaps over 1 eV in r²SCAN, on three oxides and TiCoSb, whose gaps reach 2.2 eV, it fell short of all 14 measured coefficients, typically by a third."}, "notes": ["BoltzTraP2 interpolated the bands from 116 k-points that symmetry leaves distinct, and misses further points near the edges by about 2 meV.", "Each mass is that of one parabolic band with as many electrons and the same conductivity or Seebeck coefficient.", "The values without an axis are for grains of all orientations side by side. In so low a symmetry the axes are the conductivity's principal ones, which are found anew at each doping and temperature.", "While one sign of carrier conducts, the coefficient depends on how the relaxation time changes with energy, and not on its length. The second set of values has scattering in proportion to the density of states, which in doped crystals missed measurements by more, nearly always falling short, and sometimes had the wrong sign.", "The highest power factor is sought among the dopings of 10¹⁷ to 10²¹ per cm³ that give the coefficient the carriers' own sign, and leave the Fermi level within 0.5 eV of the gap.", "Doping only moves the Fermi level in the static crystal's bands, which is crude at 10²¹ per cm³. Phonon drag and polarons are left out, and whether the crystal can be so doped or so heated isn't calculated.", "The remaining notes are on the crystal's structure and ground state.", "The gap in r²SCAN is typically 20 to 30% too narrow, by our tests."], "structure": {"cell": {"a": 6.434, "b": 8.354, "c": 9.123, "alpha": 112.25, "beta": 103.51, "gamma": 102.35}, "sites": [["Ba", "2i", 0.0511, 0.3689, 0.2645], ["Ba", "2i", 0.2411, 0.9076, 0.2971], ["Zn", "2i", 0.4047, 0.2171, 0.0263], ["Sc", "2i", 0.3172, 0.3277, 0.6549], ["B", "2i", 0.1672, 0.9683, 0.6762], ["B", "2i", 0.2763, 0.521, 0.9852], ["B", "2i", 0.4477, 0.6885, 0.62], ["O", "2i", 0.0137, 0.1767, 0.4548], ["O", "2i", 0.1426, 0.3802, 0.8277], ["O", "2i", 0.1705, 0.0058, 0.8376], ["O", "2i", 0.2776, 0.548, 0.6088], ["O", "2i", 0.3091, 0.6998, 0.0104], ["O", "2i", 0.3273, 0.0759, 0.6454], ["O", "2i", 0.3716, 0.4823, 0.1155], ["O", "2i", 0.3857, 0.1902, 0.2266], ["O", "2i", 0.4559, 0.7055, 0.4767]], "relaxed_in": "r²SCAN", "starting_structure": "a calculated one from the Open Quantum Materials Database"}, "values": {"net_doping_per_cm3": [1e+18, 1e+19, 1e+20, 1e+21], "seebeck_coefficient_microvolt_per_K": {"300 K": [-445, -252, -91, -8], "600 K": [-540, -344, -161, -34], "900 K": [-614, -417, -226, -72]}, "seebeck_coefficient_with_scattering_by_density_of_states_microvolt_per_K": {"300 K": [-388, -198, -44, 66], "600 K": [-477, -281, -96, 56], "900 K": [-549, -352, -159, 12]}, "seebeck_coefficient_by_axis_microvolt_per_K": {"best conducting": {"300 K": [-450, -256, -96, -11], "600 K": [-548, -351, -169, -38], "900 K": [-621, -423, -233, -74]}, "second": {"300 K": [-447, -254, -94, -6], "600 K": [-545, -348, -166, -34], "900 K": [-618, -421, -230, -73]}, "third": {"300 K": [-433, -239, -72, 9], "600 K": [-515, -318, -131, -16], "900 K": [-588, -391, -200, -61]}}, "conductivity_over_relaxation_time_1e18_per_ohm_m_s": {"300 K": [0.039, 0.39, 3.4, 11], "600 K": [0.03, 0.29, 2.5, 9.1], "900 K": [0.017, 0.17, 1.5, 6.8]}, "conductivity_over_relaxation_time_by_axis_1e18_per_ohm_m_s": {"best conducting": {"300 K": [0.049, 0.49, 4.5, 18], "600 K": [0.039, 0.39, 3.4, 14], "900 K": [0.023, 0.23, 2.0, 10]}, "second": {"300 K": [0.042, 0.41, 3.7, 14], "600 K": [0.033, 0.32, 2.8, 11], "900 K": [0.019, 0.18, 1.6, 7.9]}, "third": {"300 K": [0.027, 0.26, 2.0, 2.2], "600 K": [0.018, 0.17, 1.3, 2.9], "900 K": [0.0088, 0.086, 0.72, 2.6]}}, "fermi_level_above_the_conduction_band_bottom_eV": {"300 K": [-0.07, 0.0, 0.1, 0.29], "600 K": [-0.2, -0.08, 0.06, 0.25], "900 K": [-0.39, -0.21, -0.02, 0.19]}, "conductivity_mass_in_electron_masses": {"300 K": [0.72, 0.73, 0.82, 2.5], "600 K": [0.94, 0.96, 1.1, 3.1], "900 K": [1.7, 1.7, 1.9, 4.1]}, "seebeck_mass_in_electron_masses": {"300 K": [0.69, 0.69, 0.69, 0.25], "600 K": [0.72, 0.72, 0.73, 0.57], "900 K": [0.85, 0.85, 0.86, 0.83]}, "highest_power_factor_over_relaxation_time_1e10_W_per_m_K2_s": {"300 K": 3.2, "600 K": 6.6, "900 K": 7.9}, "doping_at_that_power_factor_per_cm3": {"300 K": 4e+19, "600 K": 9e+19, "900 K": 2e+20}, "seebeck_coefficient_at_that_power_factor_microvolt_per_K": {"300 K": -142, "600 K": -169, "900 K": -183}, "gap_of_these_bands_eV": 4.8}, "ground_state": {"method": "r²SCAN", "program": "dft", "energy_above_hull_meV_per_atom": 0, "magnetic_order": "none"}, "notes_on_the_results": {"notes": ["The bands have a gap of 4.80 eV, against a gap of 4.80 eV without spin–orbit coupling.", "Within 0.3 eV of their bottom, the conduction bands have minima at Γ (one valley)."]}, "run_times": {"this_property": ["r²SCAN+SOC single point with band energies, 3 runs (32 atoms, 36 k-points): from 48 s (bands at 20 k-points) to 1.9 min (bands at 86 k-points) on 16 vCPUs, summing to 3.5 min.", "BoltzTraP2, band interpolation and Boltzmann transport (32 atoms, 24 bands, 116 irreducible k-points): 11 s on 4 vCPUs (Intel Xeon).", "BoltzTraP2, band interpolation and search for valleys (32 atoms, 24 bands, 116 irreducible k-points): 3 s on 4 vCPUs (Intel Xeon).", "Together these used 58 vCPU-minutes."]}}